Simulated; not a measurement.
{"series": "dissociative adsorption, as the site changes (reaction: H₂O(g) → OH* + H*; crystal: Si; face: (001)-2×1 with rebonded SB steps; cover of the other sites: H)", "what_changes": "the site", "about": "These values are gathered from the members' own records, and the series may have further members that aren't given here. A pair of members is compared in the methods that have both. The methods disagree on it if two put it in opposite orders, each by more than any stated margin, and it's otherwise too close to tell if one is within that margin. Signs are counted likewise. A percentage is null where the mean size is within the margin. Agreement between methods doesn't show that they're right.", "quantities": [{"quantity": "the adsorption energy, in eV", "methods_and_checks": [{"for": ["at the two atoms of the upper terrace's last dimer (bare Si and bare Si)"], "about": "Plane-wave PAW DFT on slabs in the DFT code, with no zero-point terms. A learned potential proposed the structures, r²SCAN+rVV10 converged them, and any other method is a single point on those. This sort of step missed our check against measurements. Against 3 measured activation energies of hydrides' and HCl's sticking on Si(001) and Ge(001), with zero-point terms added and the lowest of our mechanisms for each, r²SCAN+rVV10 was off by 0.33 eV on average (98% of their mean size), and too low in each. On the same structures the error was 0.26 eV (77%) in HSE06-D3(BJ), 0.21 eV (62%) in rev-vdW-DF2, 0.19 eV (57%) in RPBE. An apparent activation energy of sticking is only a rough measure of the saddle's energy from the gas. RPBE has no dispersion term, so can put a state that dispersion binds, as it does a large adsorbed molecule, far too high. The methods' agreement is therefore also counted without it. A value “on a cluster” is a hybrid's on the slab, corrected to the named method on a cluster that is cut from it, and so isn't independent of that hybrid's."}, {"for": ["at two neighbouring rebonded atoms at a step's foot (bare Si and bare Si)"], "about": "Plane-wave PAW DFT on slabs in the DFT code, with no zero-point terms. A learned potential proposed the structures, r²SCAN+rVV10 converged them, and any other method is a single point on those. This sort of step missed our check against measurements. Against 3 measured activation energies of hydrides' and HCl's sticking on Si(001) and Ge(001), with zero-point terms added and the lowest of our mechanisms for each, r²SCAN+rVV10 was off by 0.33 eV on average (98% of their mean size), and too low in each. On the same structures the error was 0.26 eV (77%) in HSE06-D3(BJ), 0.21 eV (62%) in rev-vdW-DF2, 0.19 eV (57%) in RPBE. An apparent activation energy of sticking is only a rough measure of the saddle's energy from the gas. RPBE has no dispersion term, so can put a state that dispersion binds, as it does a large adsorbed molecule, far too high. The methods' agreement is therefore also counted without it."}], "members": [{"member": "at the two atoms of the upper terrace's last dimer (bare Si and bare Si)", "r²SCAN+rVV10": -0.65, "CCSD(T) on a cluster": -0.49, "HSE06-D3(BJ)": -0.62, "rev-vdW-DF2": -0.59, "RPBE": -0.32, "ωB97M-V on a cluster": -0.73}, {"member": "at two neighbouring rebonded atoms at a step's foot (bare Si and bare Si)", "r²SCAN+rVV10": -0.7, "HSE06-D3(BJ)": -0.69, "rev-vdW-DF2": -0.81, "RPBE": -0.43}], "agreement": {"margin": 0.03, "all methods but CCSD(T) on a cluster and RPBE and ωB97M-V on a cluster": {"on_each_member's_sign": {"agree": 2, "disagree": 0}, "on_each_pair's_order": {"agree": 1, "disagree": 0}}, "all methods": {"on_each_member's_sign": {"agree": 2, "disagree": 0}, "on_each_pair's_order": {"agree": 1, "disagree": 0}}, "HSE06-D3(BJ) against r²SCAN+rVV10": {"on_each_member's_sign": {"agree": 2, "disagree": 0}, "on_each_pair's_order": {"agree": 1, "disagree": 0}, "mean_difference": 0.02, "mean_absolute_difference_as_percent_of_the_mean_size": 3.0, "mean_absolute_difference_in_changes_between_members_as_percent_of_their_mean_size": 40.0}, "rev-vdW-DF2 against r²SCAN+rVV10": {"on_each_member's_sign": {"agree": 2, "disagree": 0}, "on_each_pair's_order": {"agree": 1, "disagree": 0}, "mean_difference": -0.025, "mean_absolute_difference_as_percent_of_the_mean_size": 12.6, "mean_absolute_difference_in_changes_between_members_as_percent_of_their_mean_size": 340.0}, "RPBE against r²SCAN+rVV10": {"on_each_member's_sign": {"agree": 2, "disagree": 0}, "on_each_pair's_order": {"agree": 1, "disagree": 0}, "mean_difference": 0.3, "mean_absolute_difference_as_percent_of_the_mean_size": 44.4, "mean_absolute_difference_in_changes_between_members_as_percent_of_their_mean_size": 120.0}}}, {"quantity": "the reaction energy, in eV", "methods_and_checks": [{"for": ["at the two atoms of the upper terrace's last dimer (bare Si and bare Si)"], "about": "Plane-wave PAW DFT on slabs in the DFT code, with no zero-point terms. A learned potential proposed the structures, r²SCAN+rVV10 converged them, and any other method is a single point on those. This sort of step missed our check against measurements. Against 3 measured activation energies of hydrides' and HCl's sticking on Si(001) and Ge(001), with zero-point terms added and the lowest of our mechanisms for each, r²SCAN+rVV10 was off by 0.33 eV on average (98% of their mean size), and too low in each. On the same structures the error was 0.26 eV (77%) in HSE06-D3(BJ), 0.21 eV (62%) in rev-vdW-DF2, 0.19 eV (57%) in RPBE. An apparent activation energy of sticking is only a rough measure of the saddle's energy from the gas. RPBE has no dispersion term, so can put a state that dispersion binds, as it does a large adsorbed molecule, far too high. The methods' agreement is therefore also counted without it. A value “on a cluster” is a hybrid's on the slab, corrected to the named method on a cluster that is cut from it, and so isn't independent of that hybrid's."}, {"for": ["at two neighbouring rebonded atoms at a step's foot (bare Si and bare Si)"], "about": "Plane-wave PAW DFT on slabs in the DFT code, with no zero-point terms. A learned potential proposed the structures, r²SCAN+rVV10 converged them, and any other method is a single point on those. This sort of step missed our check against measurements. Against 3 measured activation energies of hydrides' and HCl's sticking on Si(001) and Ge(001), with zero-point terms added and the lowest of our mechanisms for each, r²SCAN+rVV10 was off by 0.33 eV on average (98% of their mean size), and too low in each. On the same structures the error was 0.26 eV (77%) in HSE06-D3(BJ), 0.21 eV (62%) in rev-vdW-DF2, 0.19 eV (57%) in RPBE. An apparent activation energy of sticking is only a rough measure of the saddle's energy from the gas. RPBE has no dispersion term, so can put a state that dispersion binds, as it does a large adsorbed molecule, far too high. The methods' agreement is therefore also counted without it."}], "members": [{"member": "at the two atoms of the upper terrace's last dimer (bare Si and bare Si)", "r²SCAN+rVV10": -2.71, "CCSD(T) on a cluster": -2.56, "HSE06-D3(BJ)": -2.56, "rev-vdW-DF2": -2.47, "RPBE": -2.22, "ωB97M-V on a cluster": -2.79}, {"member": "at two neighbouring rebonded atoms at a step's foot (bare Si and bare Si)", "r²SCAN+rVV10": -2.95, "HSE06-D3(BJ)": -2.83, "rev-vdW-DF2": -2.86, "RPBE": -2.52, "ωB97M-V": -3.28}], "agreement": {"margin": 0.03, "all methods but CCSD(T) on a cluster and RPBE and ωB97M-V on a cluster": {"on_each_member's_sign": {"agree": 2, "disagree": 0}, "on_each_pair's_order": {"agree": 1, "disagree": 0}}, "all methods": {"on_each_member's_sign": {"agree": 2, "disagree": 0}, "on_each_pair's_order": {"agree": 1, "disagree": 0}}, "HSE06-D3(BJ) against r²SCAN+rVV10": {"on_each_member's_sign": {"agree": 2, "disagree": 0}, "on_each_pair's_order": {"agree": 1, "disagree": 0}, "mean_difference": 0.135, "mean_absolute_difference_as_percent_of_the_mean_size": 4.8, "mean_absolute_difference_in_changes_between_members_as_percent_of_their_mean_size": 12.5}, "rev-vdW-DF2 against r²SCAN+rVV10": {"on_each_member's_sign": {"agree": 2, "disagree": 0}, "on_each_pair's_order": {"agree": 1, "disagree": 0}, "mean_difference": 0.165, "mean_absolute_difference_as_percent_of_the_mean_size": 5.8, "mean_absolute_difference_in_changes_between_members_as_percent_of_their_mean_size": 62.5}, "RPBE against r²SCAN+rVV10": {"on_each_member's_sign": {"agree": 2, "disagree": 0}, "on_each_pair's_order": {"agree": 1, "disagree": 0}, "mean_difference": 0.46, "mean_absolute_difference_as_percent_of_the_mean_size": 16.3, "mean_absolute_difference_in_changes_between_members_as_percent_of_their_mean_size": 25.0}}}]}